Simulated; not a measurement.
{"formula": "Ti5In2Al", "space_group": "I4/mmm", "property": "magnetic moments under pressure", "method": {"name": "r²SCAN, from cells of slightly less and more volume with the shape and atoms relaxed, at 0 K", "program": "dft", "known_error": "In our tests of r²SCAN on three strongly magnetic metals, the net moment's fall with pressure was within 12% of the measured one in two of them, but three times too small in YFe₂, and in 29 crystals whose d ln m/d ln V was 1 or more, another meta-GGA found no magnetic order in half, and typically differed by a factor of two in the rest."}, "notes": ["The remaining notes are on the crystal's structure and ground state.", "r²SCAN can give a metal moments that are too large, or that the real one lacks, and can choose the wrong order."], "caution": "The crystal's structure or ground state is in some doubt; see the notes after the results.", "values": {"log_moment_slope_with_log_volume": 2.47, "hydrostatic_bulk_modulus_GPa": 104}, "structure": {"cell": {"a": 4.103, "c": 17.107}, "sites": [["Ti", "2a", 0, 0, 0], ["Ti", "8g", 0, 0.5, 0.1174], ["In", "4e", 0, 0, 0.2493], ["Al", "2b", 0, 0, 0.5]], "relaxed_in": "r²SCAN", "starting_structure": "a calculated one from the Alexandria database"}, "ground_state": {"method": "r²SCAN", "program": "dft", "energy_above_hull_meV_per_atom": 11, "magnetic_order": "antiferromagnetic", "kind_of_order_is_decided_in_this_method": false}, "notes_on_the_results": {"notes": ["With 2% less and more volume (steps of 0.02 in ln V), and the shape and atoms relaxed, in the same magnetic order, the pressure changes by +2.17 and −2.01 GPa, which is a bulk modulus of 104 GPa. Each 1% of volume changes a by 0.32% and c by 0.37%.", "The integral of the spin density's size, which is 0.44 μB per atom, changes by −5.24% when squeezed and by +4.63% when stretched, so d ln m/d ln V is 2.47.", "The remaining notes are on the crystal's structure and ground state.", "The magnetic order is undecided, since the lowest states are too close to rank with confidence."]}, "run_times": {"this_property": ["r²SCAN relaxation in a fixed cell, 7 runs (16 atoms, 288 k-points, spin-polarised): from 19 s (1 step) to 28 s (3 steps) on 16 vCPUs (AMD EPYC), summing to 2.8 min."]}}